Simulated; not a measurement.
{"formula": "K2AgNiCl6", "space_group": "I4/m", "property": "effective masses", "method": {"name": "r²SCAN+U without spin–orbit coupling or phonons, as the bare bands' conductivity masses, averaged over each edge's carriers at 300 K", "program": "The DFT code and BoltzTraP2 26.3.1", "known_error": "Our tests don't cover masses that fail their checks, or that are from a gap under 0.1 eV."}, "notes": ["Carrier masses, by BoltzTraP2 on the DFT code's bands in r²SCAN+U without spin–orbit coupling, whose gap is 0.08 eV. They are averaged over the carriers in all of a band edge's valleys at 300 K, with one relaxation time. Below, k is in the reciprocal axes of the conventional cell. The figures in these notes are only a guide, and aren't given as values.", "These masses can depend strongly on the U, and with the same U two codes differed by a quarter in one of our tests. Real carriers in such a crystal may hop as small polarons, which are left out.", "The remaining notes are on the crystal's structure and ground state.", "r²SCAN+U can choose the wrong magnetic order, or give one to a crystal that really has none.", "With a U, an order of the d orbitals can distort a crystal far more than it really does."], "caution": "Some of these results are doubtful; see the notes after them.", "structure": {"cell": {"a": 6.762, "c": 10.588}, "sites": [["K", "4d", 0, 0.5, 0.25], ["Ag", "2a", 0, 0, 0], ["Ni", "2b", 0, 0, 0.5], ["Cl", "4e", 0, 0, 0.2778], ["Cl", "8h", 0.1964, 0.3084, 0]], "relaxed_in": "r²SCAN+U (U = 2.4 eV on Ni)", "starting_structure": "a calculated one from the Open Quantum Materials Database"}, "values": {"electron_mass_mₑ": null, "hole_mass_mₑ": null}, "ground_state": {"method": "r²SCAN+U", "program": "dft", "energy_above_hull_meV_per_atom": 32, "magnetic_order": "ferrimagnetic", "kind_of_order_is_decided_in_this_method": false}, "notes_on_the_results": {"notes": ["Electrons, whose edge lies at a point near k = (0.5, 0.01, 0): 0.58 mₑ in the ab plane and 23.9 along c, with a harmonic mean of 0.86. Their band comes within 0.02 eV of that edge at a point near k = (0.5, 0, 0.02). Their density-of-states mass, that of one band with both spins which would hold as many carriers as all their valleys do, is 2.57 mₑ. At the edge's own wavevector, the next band of its spin lies 5.32 eV higher. Among the states within 0.1 eV of the edge, that vertical distance falls to about 4.76 eV. The other spin's edge lies about 2.02 eV higher.", "Holes, whose edge lies at Γ: 1.64 mₑ in the ab plane and 0.34 along c, with a harmonic mean of 0.72. Their density-of-states mass, that of one band with both spins which would hold as many carriers as all their valleys do, is 0.68 mₑ. At the edge's own wavevector, the next band of its spin lies 0.85 eV lower. Among the states within 0.1 eV of the edge, that vertical distance falls to about 0.76 eV. The other spin's edge lies about 0.45 eV lower.", "With a gap under 0.1 eV the masses are unsure, since a slight error in the levels could close it, or change a light mass greatly.", "The remaining notes are on the crystal's structure and ground state.", "The crystal's relaxation began in space group R-3 with 10 atoms in the primitive cell, and didn't keep that symmetry, though it ended within 0.03 Å of some that it had lacked.", "The magnetic order is undecided, since the lowest states are too close to rank with confidence.", "The crystal has moments on Ag, which has no U, and in our tests on such compounds so narrow a gap in r²SCAN+U was typically a seventh of HSE06's."]}, "run_times": {"this_property": ["r²SCAN+U single point with band energies, 6 runs (10 atoms, 432 k-points, spin-polarised): from 23 s (bands at 1 k-point) to 88 s (bands at 320 k-points) on 16 vCPUs, summing to 5.8 min.", "BoltzTraP2, band interpolation and Boltzmann transport (10 atoms, 3 bands, 643 irreducible k-points): 6 s on 4 vCPUs (Intel Xeon).", "Together these used 93 vCPU-minutes."]}}